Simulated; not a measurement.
{"formula": "K5O2Br", "space_group": "Cmcm", "property": "refractive index and optical absorption", "method": {"name": "r²SCAN+rVV10 by independent particles, moved to HSE06's gap, without excitons, local fields, phonons or spin–orbit coupling", "program": "dft", "known_error": "In our tests on 54 crystals with direct gaps over 1.2 eV, it missed the refractive index measured below the gap by 3% on average, while Abbe numbers were about a quarter too high, and absorption near the edge was often only half the measured."}, "notes": ["The onsets share the error of HSE06's gap. In our tests on 150 semiconductors to which it gave 1 to 4 eV, HSE06 missed the measured gap by 0.3 eV on average, and was up to about 1 eV too narrow in ionic ones.", "The remaining notes are on the crystal's structure and ground state.", "The gap in r²SCAN+rVV10 is typically 20 to 30% too narrow, by our tests."], "caution": "Some of these results are doubtful; see the notes after them.", "values": {"refractive_index_at_long_wavelengths": 1.65, "electronic_permittivity": 2.71, "refractive_index_at_589_nm": 1.81, "refractive_index_at_589_nm_by_polarisation": {"along a": 1.81, "along b": 1.79, "along c": 1.82}, "birefringence_at_long_wavelengths": 0.021, "birefringence_at_589_nm": 0.028, "abbe_number": null, "onset_of_direct_absorption_at_1_per_μm_eV": 2.18, "onset_above_band_gap_eV": 0.13, "onset_of_direct_absorption_at_10_per_μm_eV": 4.13, "direct_absorption_at_589_nm_per_μm": 0.035, "efficiency_of_an_ideal_solar_cell_0.5_μm_thick_by_direct_absorption_percent": 17.5}, "structure": {"cell": {"a": 5.228, "b": 13.413, "c": 13.177}, "sites": [["K", "4c", 0, 0.1845, 0.25], ["K", "8f", 0, 0.0414, 0.6096], ["K", "8f", 0, 0.3239, 0.5184], ["O", "8f", 0, 0.1413, 0.0564], ["Br", "4c", 0, 0.4288, 0.25]], "relaxed_in": "r²SCAN+rVV10", "starting_structure": "a calculated one from the Alexandria database"}, "ground_state": {"method": "r²SCAN+rVV10", "program": "dft", "energy_above_hull_meV_per_atom": 69, "magnetic_order": "none"}, "notes_on_the_results": {"notes": ["Every transition is moved up by 0.92 eV, which makes the least direct gap 2.05 eV, as in HSE06. That is also its band gap.", "The transition across r²SCAN+rVV10's least direct gap, at Γ, is forbidden or nearly so: its Kane energy 2|p|²/m is under 0.01 eV. No transition at that point up to 3.0 eV higher has a mean Kane energy of 1 eV.", "Some polarisation reaches 1 per μm at 2.16 eV, and at 2.30 eV all of them do, a spread of 0.14 eV. By axis, it is first reached at 2.16 eV along a, 2.30 eV along b and 2.17 eV along c.", "Up to 9 eV, the mean ε₂, smoothed by 0.1 eV, has 5 peaks, of which the lowest in energy and the most prominent are 0.89 at 3.1 eV, 1.3 at 6.2 eV, 1.4 at 7.3 eV and 1.7 at 8.1 eV.", "Light of 589 nm lies above the direct gap, so the index there is the real part of a complex one, which we haven't tested and which can change fast with the wavelength. The mean index rises by 0.0646 from 656 to 486 nm, for an Abbe number of 12.5, which doesn't count, since the crystal absorbs at or near those wavelengths.", "Sunlight (AM1.5G) offers 13.6 mA/cm² above the band gap of 2.05 eV, of which a film 500 nm thick on a mirror, with no reflection at its front, absorbs 10.9. With only the radiative loss of a perfect absorber with that gap, a film's efficiency would be 17.5%."]}, "run_times": {"this_property": ["HSE06 single point with band energies (16 atoms, 30 k-points, bands at 6 k-points): 22 s on 32 vCPUs (Intel Xeon).", "r²SCAN+rVV10 single point with independent-particle optics (16 atoms, 48 k-points, 24-point k-mesh for the optics, 146 bands, k·p interpolation between the k-points): 1.9 min on 4 vCPUs (Intel Xeon).", "r²SCAN+rVV10 single point with independent-particle optics (16 atoms, 48 k-points, 1 k-point for the optics, 26 empty bands): 56 s on 4 vCPUs (Intel Xeon).", "Together these used 23 vCPU-minutes."]}}